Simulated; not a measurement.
{"material": "amorphous SiO₂/largely crystalline HfO₂ with an oxide layer of 50% B and 50% Sr", "family": "dipole layers between amorphous silica and largely crystalline hafnia", "design": {"dopant": "B", "codopant": "Sr", "share": 50}, "added_cations_1e14_per_cm2": {"B": 3.63, "Sr": 3.63}, "method": "Learned potentials made this structure. NEP89 quenched the two films, and PET-MAD relaxed them, and then, with every mass set to 25 u, melted the middle of the stack at 5000 K, held it at 3200 K for 4.5 ps, cooled it to 1400 K in 9 ps and then to 100 K, and relaxed it. r²SCAN at 500 eV (PAW, Γ point, dipole correction) then relaxed it for up to 12 steps, towards 0.12 eV/Å. Atoms tagged 0 stayed where the potentials put them, and those tagged 2 moved as one body. The undoped stacks' and crystalline oxides' values were calculated beforehand in the DFT code, with the same PAW files. A threshold shift is the vacuum step of a blank, which is the same stack with a layer of HfO₂, less this stack's.", "check_against_measurements": "This method missed its check: for six elements, differences between mean shifts were 0.32 V off, where 0.25 was allowed and predicting no change gives 0.44. That supports a large change's direction, and not its size. The other quantities are unchecked. No measured shift was compared for B. Measured with Sr alone, in other stacks: the most negative of five caps of unknown dose (Kirsch et al., Applied Physics Letters, 2008), whose shifts were 0.25 to 0.6 V in size (Sivasubramani et al., VLSI Symposium 2007).", "limits": "There is no silicon channel, gate metal or fixed charge, and the layer was put at the interface by hand. The potentials have no explicit long-range electrostatics. PET-MAD's energies favour large dipoles more than r²SCAN's do, so it probably exaggerates differences between layers. The slab's free faces can set its gap. The melt's height is fixed by an assumed volume for each oxide, which the added thickness mostly repeats.", "note": "This is one small glass. Its step scatters from glass to glass by 0.6 to 1.2 V, depending on the layer, so only the mean of many is a prediction. A state's shares are as the DFT code divides it among the atoms, and another division would give other shares.", "zero_of_the_shifts": "The blank only adds HfO₂ to HfO₂, which should shift nothing, yet its vacuum step lies 0.26 ± 0.05 V from that of the stack with no layer, for an unknown cause. So the zero of these shifts is unsure by about that much, and those from the blank were mostly more negative than the measured ones.", "threshold_shift_of_all_cells_V": {"mean": -0.779, "standard_error": 0.09, "cells": 127, "mean_from_the_stack_with_no_layer": -0.516}, "r2SCAN": {"vacuum_step_hafnia_less_silica_eV": -1.003, "slab_gap_eV": 4.125, "highest_filled_state_shares": {"O": 0.94, "Si": 0.05, "Hf": 0.0, "Sr": 0.01, "B": 0.0}, "lowest_empty_state_shares": {"O": 0.41, "Si": 0.0, "Hf": 0.58, "Sr": 0.0, "B": 0.0}, "threshold_shift_V": -0.142, "largest_force_left_eV_per_angstrom": 0.104, "dopants": {"B": {"effective_coordination_number": 2.71, "oxygen_bond_angstrom": 1.34, "share_of_its_oxygens_on_Si": 0.2, "share_of_its_oxygens_on_Hf": 0.5}, "Sr": {"effective_coordination_number": 4.7, "oxygen_bond_angstrom": 2.531, "share_of_its_oxygens_on_Si": 0.29, "share_of_its_oxygens_on_Hf": 0.65}}, "Si_O_Si_bridges": 43, "oxygens_on_one_Si": 10, "O_O_bonds": 0}, "structure_from_the_learned_potentials": {"cell_angstrom": [10.5, 10.5, 29.0], "elements": "O O O O O O O O O Si O O Si Si O Si Si Si O O O O O O O Si O O O O O Si O O O O O O O O O O Si Si Si O Si O O O Si O O O Si Si O O Si Si Si O Si O Si Si O O Si O Si Si O Hf O O Hf Hf Hf O O Hf Hf O O O O Hf O O O O Hf Hf Hf Hf Hf O O O O Hf Hf O O O Hf O Hf O O O Hf Hf O O Hf O O Hf O Hf O O O Hf Hf O O O O O O Hf O O O O O O O O O O Sr B Sr O O O O O O B O Sr O B B O O Sr", "tags": "011011101101010001010010001001110010000111001101111111010001000001001111211122121221111211221111112221122222122211212222221212211111221222121111111111111111111111", "positions_angstrom": [[2.528, 2.356, 7.848], [2.656, 7.929, 10.994], [0.716, 10.298, 10.43], [9.384, 2.866, 5.575], [4.989, 4.498, 12.195], [0.344, 3.958, 12.044], [1.137, 9.32, 12.93], [5.701, 1.542, 8.233], [4.905, 2.163, 10.87], [1.542, 7.316, 9.999], [9.777, 0.232, 5.845], [1.238, 5.899, 10.769], [1.121, 2.605, 8.622], [1.443, 10.487, 11.892], [4.651, 5.591, 5.305], [5.046, 5.304, 8.46], [5.757, 1.38, 6.62], [10.003, 9.415, 9.813], [10.267, 6.33, 7.661], [6.862, 2.714, 12.564], [6.161, 8.542, 7.963], [0.676, 4.146, 8.465], [4.683, 8.705, 12.448], [8.3, 8.687, 6.293], [2.06, 7.514, 8.446], [2.782, 2.344, 6.229], [3.018, 0.011, 11.549], [6.246, 7.569, 5.52], [6.214, 5.723, 7.428], [9.235, 1.873, 11.647], [0.052, 7.908, 9.935], [10.228, 5.336, 11.327], [2.756, 3.814, 5.542], [6.211, 10.37, 6.146], [7.356, 2.229, 10.013], [10.495, 1.789, 7.781], [9.468, 9.701, 8.299], [2.093, 6.323, 6.136], [4.251, 1.66, 6.007], [4.568, 9.23, 9.846], [1.056, 2.319, 10.185], [6.752, 8.135, 10.602], [6.706, 8.83, 6.466], [8.045, 3.649, 6.162], [3.748, 9.133, 11.22], [4.4, 2.264, 13.578], [3.29, 5.213, 6.124], [8.864, 9.536, 10.896], [1.076, 1.416, 12.563], [4.939, 6.621, 9.426], [5.18, 2.91, 12.354], [5.568, 4.024, 9.237], [6.935, 0.255, 11.757], [9.338, 6.067, 12.36], [1.117, 7.121, 7.175], [7.634, 1.722, 11.529], [1.428, 1.684, 5.581], [7.371, 4.934, 5.333], [9.78, 4.975, 8.427], [0.248, 2.413, 11.595], [6.162, 5.963, 5.822], [6.855, 2.518, 6.185], [9.676, 9.382, 6.729], [8.59, 4.231, 7.602], [10.389, 1.69, 6.149], [5.644, 8.104, 9.409], [3.717, 4.89, 7.654], [0.492, 8.458, 6.483], [7.471, 9.224, 11.619], [9.332, 5.096, 9.966], [5.816, 2.463, 9.558], [7.612, 7.052, 17.22], [3.468, 9.178, 23.695], [3.524, 9.397, 18.502], [1.735, 5.322, 17.959], [8.019, 8.342, 18.141], [1.719, 2.777, 23.264], [1.719, 8.026, 23.262], [4.683, 6.965, 16.0], [6.971, 6.737, 23.631], [5.22, 3.251, 18.2], [3.468, 5.362, 22.164], [5.219, 8.025, 23.263], [4.944, 0.439, 17.876], [8.669, 5.874, 17.552], [1.906, 7.284, 13.989], [4.863, 6.856, 13.925], [10.472, 0.113, 22.163], [6.872, 2.021, 15.516], [8.496, 0.499, 14.474], [10.467, 3.928, 23.688], [5.218, 9.493, 21.875], [1.744, 1.64, 19.302], [6.851, 10.04, 18.147], [4.973, 1.828, 19.504], [10.344, 9.558, 18.172], [8.634, 8.949, 14.794], [8.737, 0.441, 18.042], [10.47, 6.738, 23.631], [3.47, 1.488, 23.637], [1.72, 4.242, 21.872], [5.178, 6.833, 19.604], [3.382, 4.066, 17.931], [8.721, 9.496, 21.871], [1.721, 1.515, 21.683], [8.722, 6.767, 21.676], [8.719, 2.775, 23.257], [10.47, 9.18, 23.688], [8.942, 1.68, 19.599], [6.966, 3.926, 23.684], [5.216, 1.514, 21.677], [6.97, 1.486, 23.628], [8.664, 5.053, 19.358], [1.705, 6.48, 19.53], [5.219, 6.764, 21.679], [5.513, 8.727, 18.992], [5.217, 2.776, 23.258], [8.718, 4.245, 21.869], [8.724, 1.517, 21.675], [10.468, 5.361, 22.162], [1.722, 6.764, 21.679], [6.969, 0.11, 22.162], [10.487, 0.207, 20.014], [3.469, 3.929, 23.69], [0.598, 7.804, 18.595], [6.968, 5.362, 22.162], [3.469, 0.111, 22.168], [10.48, 5.469, 20.099], [6.873, 0.664, 19.876], [6.905, 5.754, 20.031], [7.942, 3.299, 19.135], [3.465, 0.333, 20.02], [1.722, 9.49, 21.87], [8.72, 8.028, 23.259], [3.252, 2.882, 19.821], [3.469, 6.737, 23.634], [10.469, 1.487, 23.634], [5.216, 4.243, 21.868], [3.673, 5.474, 19.781], [6.97, 9.178, 23.688], [10.0, 9.087, 16.316], [3.352, 8.009, 17.005], [4.656, 8.966, 14.864], [10.159, 7.932, 14.085], [0.875, 6.858, 16.218], [7.519, 0.762, 15.329], [2.959, 5.488, 12.766], [7.514, 7.445, 15.656], [0.089, 2.724, 19.274], [6.98, 4.467, 14.908], [7.561, 8.532, 13.059], [6.034, 6.602, 17.562], [6.988, 10.239, 16.073], [4.72, 8.236, 13.743], [1.715, 10.362, 18.033], [7.011, 5.893, 12.827], [3.264, 7.917, 19.773], [6.947, 3.255, 15.119], [0.927, 8.141, 13.637], [3.834, 5.244, 16.242], [2.48, 2.385, 17.459], [4.14, 0.931, 15.43]]}, "structure_after_r2SCAN": {"cell_angstrom": [10.5, 10.5, 29.0], "elements": "O O O O O O O O O Si O O Si Si O Si Si Si O O O O O O O Si O O O O O Si O O O O O O O O O O Si Si Si O Si O O O Si O O O Si Si O O Si Si Si O Si O Si Si O O Si O Si Si O Hf O O Hf Hf Hf O O Hf Hf O O O O Hf O O O O Hf Hf Hf Hf Hf O O O O Hf Hf O O O Hf O Hf O O O Hf Hf O O Hf O O Hf O Hf O O O Hf Hf O O O O O O Hf O O O O O O O O O O Sr B Sr O O O O O O B O Sr O B B O O Sr", "tags": "011011101101010001010010001001110010000111001101111111010001000001001111211122121221111211221111112221122222122211212222221212211111221222121111111111111111111111", "positions_angstrom": [[2.528, 2.356, 7.848], [2.583, 7.94, 10.977], [0.802, 10.279, 10.341], [9.384, 2.866, 5.575], [4.975, 4.654, 12.105], [0.289, 3.955, 12.066], [0.782, 9.274, 12.79], [5.701, 1.542, 8.233], [4.838, 2.227, 10.857], [1.51, 7.283, 9.99], [9.777, 0.232, 5.845], [1.229, 5.862, 10.739], [1.121, 2.605, 8.622], [1.384, 10.429, 11.871], [4.651, 5.591, 5.305], [5.046, 5.304, 8.46], [5.757, 1.38, 6.62], [10.03, 9.419, 9.798], [10.267, 6.33, 7.661], [6.744, 2.743, 12.578], [6.161, 8.542, 7.963], [0.676, 4.146, 8.465], [4.737, 8.439, 12.316], [8.3, 8.687, 6.293], [2.06, 7.514, 8.446], [2.782, 2.344, 6.229], [3.004, -0.124, 11.78], [6.246, 7.569, 5.52], [6.214, 5.723, 7.428], [9.169, 1.908, 11.717], [0.022, 7.895, 9.928], [10.232, 5.347, 11.322], [2.756, 3.814, 5.542], [6.211, 10.37, 6.146], [7.318, 2.264, 10.042], [10.495, 1.789, 7.781], [9.468, 9.701, 8.299], [2.093, 6.323, 6.136], [4.251, 1.66, 6.007], [4.537, 9.235, 9.851], [0.989, 2.316, 10.184], [6.798, 8.2, 10.552], [6.706, 8.83, 6.466], [8.045, 3.649, 6.162], [3.724, 9.054, 11.226], [4.196, 2.578, 13.528], [3.29, 5.213, 6.124], [8.898, 9.645, 10.878], [1.026, 1.371, 12.529], [4.956, 6.632, 9.422], [5.099, 3.064, 12.297], [5.574, 4.028, 9.222], [6.887, 0.288, 11.732], [9.367, 6.164, 12.318], [1.117, 7.121, 7.175], [7.57, 1.77, 11.563], [1.428, 1.684, 5.581], [7.371, 4.934, 5.333], [9.78, 4.975, 8.427], [0.196, 2.415, 11.604], [6.162, 5.963, 5.822], [6.855, 2.518, 6.185], [9.676, 9.382, 6.729], [8.59, 4.231, 7.602], [10.389, 1.69, 6.149], [5.636, 8.124, 9.408], [3.717, 4.89, 7.654], [0.492, 8.458, 6.483], [7.5, 9.294, 11.574], [9.321, 5.08, 9.965], [5.788, 2.473, 9.554], [7.234, 7.6, 17.428], [2.96, 9.864, 23.849], [3.048, 10.087, 18.615], [1.247, 5.986, 18.158], [7.628, 8.947, 18.262], [1.211, 3.463, 23.419], [1.212, 8.712, 23.416], [4.354, 7.536, 16.097], [6.463, 7.423, 23.785], [4.664, 3.853, 18.28], [2.96, 6.048, 22.318], [4.711, 8.711, 23.417], [4.487, 1.059, 17.998], [8.165, 6.36, 17.836], [1.79, 7.382, 13.947], [4.824, 6.925, 14.13], [9.964, 0.798, 22.318], [6.804, 2.421, 15.52], [8.102, 0.616, 14.564], [9.959, 4.614, 23.842], [4.71, 10.178, 22.029], [1.169, 2.317, 19.479], [6.366, 10.607, 18.286], [4.509, 2.469, 19.635], [9.874, 10.179, 18.234], [8.498, 9.123, 14.831], [8.235, 1.035, 18.124], [9.962, 7.424, 23.785], [2.962, 2.174, 23.791], [1.212, 4.927, 22.027], [4.7, 7.452, 19.768], [2.829, 4.686, 18.165], [8.213, 10.182, 22.025], [1.213, 2.201, 21.837], [8.214, 7.453, 21.831], [8.211, 3.461, 23.412], [9.962, 9.866, 23.843], [8.377, 2.24, 19.744], [6.458, 4.612, 23.838], [4.708, 2.199, 21.831], [6.462, 2.172, 23.782], [8.168, 5.49, 19.598], [1.173, 7.136, 19.718], [4.711, 7.45, 21.834], [5.056, 9.337, 19.175], [4.709, 3.462, 23.412], [8.21, 4.931, 22.024], [8.217, 2.202, 21.829], [9.96, 6.047, 22.317], [1.214, 7.449, 21.834], [6.461, 0.796, 22.316], [9.979, 0.852, 20.138], [2.961, 4.615, 23.845], [0.166, 8.474, 18.721], [6.46, 6.048, 22.317], [2.961, 0.797, 22.322], [9.956, 6.149, 20.269], [6.381, 1.208, 20.037], [6.429, 6.361, 20.188], [7.225, 3.798, 19.439], [2.98, 0.997, 20.15], [1.214, 10.176, 22.025], [8.212, 8.714, 23.413], [2.759, 3.511, 19.974], [2.961, 7.422, 23.789], [9.961, 2.173, 23.789], [4.709, 4.929, 22.022], [3.171, 6.108, 19.983], [6.462, 9.864, 23.842], [9.725, 9.615, 16.365], [3.113, 8.894, 16.924], [4.455, 9.163, 14.615], [10.054, 8.019, 14.315], [0.857, 7.491, 16.364], [7.18, 1.044, 15.418], [2.987, 5.376, 13.2], [7.263, 7.906, 15.835], [-0.556, 3.43, 19.511], [7.229, 4.762, 14.723], [7.59, 8.612, 13.021], [5.613, 7.25, 17.697], [6.396, 10.737, 16.198], [4.665, 8.225, 13.673], [1.224, 11.028, 18.192], [6.981, 6.084, 12.651], [2.785, 8.521, 19.777], [7.057, 3.581, 15.012], [0.744, 8.16, 13.628], [3.282, 5.971, 16.424], [1.727, 3.148, 17.714], [4.098, 1.003, 15.285]]}, "run_times": ["melt and quench of 2 cells with the learned potential PET-MAD, 64 runs (162 atoms): 2,868 to 6,389 s each on 4 vCPUs (AMD EPYC).", "r²SCAN relaxation, 128 runs (162 atoms): 114 to 1,656 s each on 16 vCPUs (AMD EPYC, Intel Xeon).", "HSE06 single point, 4 runs (162 atoms): 556 to 766 s each on 16 vCPUs (AMD EPYC, Intel Xeon)."]}